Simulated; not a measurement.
{"material": "monolayer GeS on W(111)", "family": "contacts to monolayer semiconductors", "design": {"channel": "GeS", "contact": "W", "face": "(111)"}, "system": "monolayer GeS on W(111)", "channel": "GeS", "contact": "W", "contact_structure": "bcc", "contact_face": "(111)", "method": "One unstrained sheet on a slab of the contact, relaxed in r²SCAN+rVV10 by our DFT code, with 0.1 eV of Gaussian smearing, from a structure that the learned potential PET-MAD had chosen and relaxed. The free sheet's HSE06 band edges, with spin–orbit shifts from r²SCAN in VASP, are placed by the electrostatic potential at the sheet's innermost atoms. The values are the cells' weighted mean.", "check_against_measurements": {"summary": "Against published spectra of 18 monolayers on clean conductors (such as those of Bruix et al.), hole barriers were 0.20 eV off (root mean square, and 0.64 at worst), and the change from one channel to another 0.13 eV off, while three monolayer transistors' electron barriers (Xing et al. and Liu et al.) were 0.16 to 0.63 eV under the calculated ones. The change from one contact to another is much less sure: in those spectra it was 0.23 eV off, no better than predicting no change (0.20), and in devices, mostly of thicker flakes that were calculated as one sheet, it was 0.34 eV off against 0.42, a gain that rests on one laboratory's series, with only 5 of 14 large calculated changes measured at half their size or more. One more measured contact gave no result, as its relaxation didn't settle. A later comparison, with one spectrum each of MoSSe, WSSe, PtTe₂, phosphorene, arsenene and PbI₂ (such as that of Sakano et al.), was worse: their hole barriers were 0.38 eV off (0.73 for phosphorene), and a change of channel 0.41 eV, against 0.73 for predicting none. Beyond those, only the dichalcogenides of Mo and W, PtSe₂, InSe and GaSe were compared. The other properties, the metallic compounds and most of the other contacts weren't.", "properties": {"electron barrier": {"bar": "missed, with an error of 0.23 eV in a change of contact in spectra, against 0.20 for predicting no change, though it met the bar in devices and, over all the spectra, for a change of channel", "least_change_taken_as_resolved": "0.45 eV"}, "hole barrier": {"bar": "missed, with an error of 0.23 eV in a change of contact in spectra, against 0.20 for predicting no change, though it met the bar in devices and, over all the spectra, for a change of channel", "least_change_taken_as_resolved": "0.45 eV"}}, "failed": {"a barrier's change between two contacts, against spectra": "an error in a change of 0.23 eV, against a bar of 0.40 and 0.20 for predicting no change, though it beat that against devices"}}, "limits": "This is an ideal, clean and static contact to an undoped sheet, unlike a metal that is evaporated straight onto one. The free sheet's edges are moved rigidly, which leaves out the contact's screening of the gap and the mixing of their states. Barriers read from transistors can be far lower. Only pure Fe, Co and Ni have spin, and no charge density wave is looked for. The sheet can shift one thin slab's work function by up to about 0.3 eV.", "caution": "Some of these results are doubtful; see the notes after them.", "definitions": "The electron barrier is the sheet's conduction edge less the Fermi level, and the hole barrier the Fermi level less its valence edge. The spacing is between the two facing planes of atoms. The work of separation parts the two without letting either relax.", "free_sheet": {"structure": "puckered", "lattice_A": [3.532, 4.607], "ionisation_energy_eV": 5.555, "electron_affinity_eV": 3.155}, "values": {"electron_barrier_eV": 1.163, "hole_barrier_eV": 1.237, "work_function_of_slab_underside_eV": 4.239, "vacuum_level_change_on_adding_sheet_eV": 0.248, "rigid_work_of_separation_J_per_m2": 4.56, "spacing_between_outer_planes_A": 1.388}, "cells": [{"contact_thickness": "9 planes", "contact_strains": [0.0304, 0.0264], "area_A2": 146.46, "weight": 0.5, "values": {"electron_barrier_eV": 1.132, "hole_barrier_eV": 1.268, "work_function_of_slab_underside_eV": 4.147, "vacuum_level_change_on_adding_sheet_eV": 0.308, "rigid_work_of_separation_J_per_m2": 4.581, "spacing_between_outer_planes_A": 1.418}, "largest_force_eV_per_A": 0.033, "structure_from_learned_potential": {"cell_A": [[0.0, 4.607, 0.0], [-31.792, 0.0, 0.0], [0.0, 0.0, 26.278]], "symbols": ["Ge", "Ge", "S", "S", "Ge", "Ge", "S", "S", "Ge", "Ge", "S", "S", "Ge", "Ge", "S", "S", "Ge", "Ge", "S", "S", "Ge", "Ge", "S", "S", "Ge", "Ge", "S", "S", "Ge", "Ge", "S", "S", "Ge", "Ge", "S", "S", "W", "W", "W", "W", "W", "W", "W", "W", "W", "W", "W", "W", "W", "W", "W", "W", "W", "W", "W", "W", "W", "W", "W", "W", "W", "W", "W", "W", "W", "W", "W", "W", "W", "W", "W", "W", "W", "W", "W", "W", "W", "W", "W", "W", "W", "W", "W", "W", "W", "W", "W", "W", "W", "W", "W", "W", "W", "W", "W", "W", "W", "W", "W", "W", "W", "W", "W", "W", "W", "W", "W", "W"], "positions_A": [[-28.564, 0.43, 15.88], [-26.876, 2.6, 18.504], [-28.75, 1.053, 18.222], [-27.023, 3.295, 16.124], [-25.982, 0.405, 14.731], [-23.612, 2.696, 17.446], [-25.192, 1.098, 18.048], [-23.633, 2.413, 14.877], [-21.421, 0.568, 15.41], [-19.685, 2.582, 18.168], [-21.662, 1.188, 17.641], [-19.852, 3.428, 15.925], [-18.209, 0.446, 14.933], [-16.133, 2.644, 17.395], [-17.916, 1.12, 17.65], [-15.819, 2.363, 14.949], [-13.65, 0.482, 15.44], [-12.25, 2.521, 18.279], [-14.141, 1.108, 17.616], [-12.143, 3.334, 15.99], [-10.422, 0.334, 14.818], [-8.741, 2.376, 17.687], [-10.542, 0.97, 18.023], [-8.124, 2.377, 15.041], [-6.086, 0.186, 15.762], [-5.412, 2.335, 18.617], [-7.048, 0.699, 18.076], [-5.157, 2.556, 16.126], [-3.41, 0.328, 14.873], [-2.055, 2.316, 19.278], [-3.614, 0.805, 18.822], [-1.631, 2.904, 15.22], [-1.074, 0.799, 15.896], [1.311, 2.613, 18.307], [-0.377, 1.014, 18.255], [1.834, 3.346, 15.076], [-27.879, 2.138, 14.079], [-23.635, 0.064, 13.892], [-19.825, 2.2, 13.875], [-15.823, 0.018, 13.907], [-11.969, 2.198, 13.899], [-7.927, 0.055, 13.937], [-3.903, 2.583, 13.926], [0.01, -0.203, 13.815], [-29.161, -0.019, 13.011], [-25.187, 2.384, 12.974], [-21.131, -0.005, 12.921], [-17.279, 2.339, 13.007], [-13.231, 4.603, 12.951], [-9.361, 2.35, 13.007], [-5.357, 4.681, 12.994], [-1.292, 2.191, 12.974], [-30.468, 2.303, 12.165], [-26.494, 4.607, 12.165], [-22.52, 2.303, 12.165], [-18.546, 4.607, 12.165], [-14.572, 2.303, 12.165], [-10.598, 4.607, 12.165], [-6.623, 2.303, 12.165], [-2.649, 4.607, 12.165], [0.0, 0.0, 11.239], [-27.818, 2.303, 11.239], [-23.844, 0.0, 11.239], [-19.87, 2.303, 11.239], [-15.896, 0.0, 11.239], [-11.922, 2.303, 11.239], [-7.948, 0.0, 11.239], [-3.974, 2.303, 11.239], [-1.325, 2.303, 10.34], [-29.143, 4.607, 10.34], [-25.169, 2.303, 10.34], [-21.195, 4.607, 10.34], [-17.221, 2.303, 10.34], [-13.247, 0.0, 10.34], [-9.273, 2.303, 10.34], [-5.299, 0.0, 10.34], [-2.649, 0.0, 9.454], [-30.468, 2.303, 9.454], [-26.494, 4.607, 9.454], [-22.52, 2.303, 9.454], [-18.546, 4.607, 9.454], [-14.572, 2.303, 9.454], [-10.598, 4.607, 9.454], [-6.623, 2.303, 9.454], [-3.974, 2.303, 8.461], [0.0, 0.0, 8.461], [-27.818, 2.303, 8.461], [-23.844, 0.0, 8.461], [-19.87, 2.303, 8.461], [-15.896, 0.0, 8.461], [-11.922, 2.303, 8.461], [-7.948, 0.0, 8.461], [-5.299, 0.0, 7.71], [-1.325, 2.303, 7.71], [-29.143, 0.0, 7.71], [-25.169, 2.303, 7.71], [-21.195, 0.0, 7.71], [-17.221, 2.303, 7.71], [-13.247, 0.0, 7.71], [-9.273, 2.303, 7.71], [-6.623, 2.303, 7.0], [-2.649, 4.607, 7.0], [-30.468, 2.303, 7.0], [-26.494, 0.0, 7.0], [-22.52, 2.303, 7.0], [-18.546, 0.0, 7.0], [-14.572, 2.303, 7.0], [-10.598, 0.0, 7.0]]}, "structure_after_dft": {"cell_A": [[0.0, 4.607, 0.0], [-31.792, 0.0, 0.0], [0.0, 0.0, 26.278]], "symbols": ["Ge", "Ge", "S", "S", "Ge", "Ge", "S", "S", "Ge", "Ge", "S", "S", "Ge", "Ge", "S", "S", "Ge", "Ge", "S", "S", "Ge", "Ge", "S", "S", "Ge", "Ge", "S", "S", "Ge", "Ge", "S", "S", "Ge", "Ge", "S", "S", "W", "W", "W", "W", "W", "W", "W", "W", "W", "W", "W", "W", "W", "W", "W", "W", "W", "W", "W", "W", "W", "W", "W", "W", "W", "W", "W", "W", "W", "W", "W", "W", "W", "W", "W", "W", "W", "W", "W", "W", "W", "W", "W", "W", "W", "W", "W", "W", "W", "W", "W", "W", "W", "W", "W", "W", "W", "W", "W", "W", "W", "W", "W", "W", "W", "W", "W", "W", "W", "W", "W", "W"], "positions_A": [[-28.629, 0.484, 15.86], [-26.966, 2.653, 18.563], [-28.806, 1.064, 18.225], [-27.076, 3.323, 16.14], [-26.044, 0.409, 14.728], [-23.68, 2.774, 17.69], [-25.255, 1.151, 18.223], [-23.742, 2.577, 15.139], [-21.759, 1.205, 15.201], [-19.75, 2.737, 17.992], [-21.694, 1.273, 17.539], [-19.88, 3.65, 15.761], [-18.188, 0.524, 15.049], [-16.134, 2.717, 17.352], [-17.948, 1.21, 17.475], [-15.744, 2.399, 14.943], [-13.734, 0.598, 15.417], [-12.272, 2.581, 18.235], [-14.195, 1.136, 17.606], [-12.246, 3.391, 15.934], [-10.457, 0.349, 14.838], [-8.789, 2.418, 17.633], [-10.592, 1.005, 17.898], [-8.145, 2.357, 15.044], [-6.133, 0.174, 15.789], [-5.403, 2.254, 18.575], [-7.145, 0.723, 18.09], [-5.174, 2.552, 16.126], [-3.514, 0.331, 14.944], [-2.155, 2.156, 19.235], [-3.652, 0.643, 18.635], [-1.726, 2.967, 15.187], [-1.113, 0.877, 15.836], [1.279, 2.503, 18.765], [-0.388, 0.962, 18.229], [1.779, 3.416, 15.081], [-27.885, 2.185, 14.06], [-23.735, 0.034, 13.83], [-19.846, 2.272, 13.801], [-15.831, 0.027, 13.871], [-11.977, 2.228, 13.852], [-7.922, 0.046, 13.921], [-3.915, 2.568, 13.883], [-0.014, -0.163, 13.804], [-29.168, 0.0, 13.02], [-25.15, 2.368, 13.012], [-21.164, -0.02, 12.988], [-17.292, 2.33, 13.049], [-13.217, 4.595, 12.964], [-9.365, 2.347, 13.004], [-5.347, 4.686, 13.003], [-1.287, 2.215, 12.976], [-30.468, 2.303, 12.164], [-26.494, 4.607, 12.164], [-22.52, 2.303, 12.164], [-18.546, 4.607, 12.164], [-14.572, 2.303, 12.164], [-10.598, 4.607, 12.164], [-6.623, 2.303, 12.164], [-2.649, 4.607, 12.164], [0.0, 0.0, 11.232], [-27.818, 2.303, 11.232], [-23.844, 0.0, 11.232], [-19.87, 2.303, 11.232], [-15.896, 0.0, 11.232], [-11.922, 2.303, 11.232], [-7.948, 0.0, 11.232], [-3.974, 2.303, 11.232], [-1.325, 2.303, 10.322], [-29.143, 4.607, 10.322], [-25.169, 2.303, 10.322], [-21.195, 4.607, 10.322], [-17.221, 2.303, 10.322], [-13.247, 0.0, 10.322], [-9.273, 2.303, 10.322], [-5.299, 0.0, 10.322], [-2.649, 0.0, 9.484], [-30.468, 2.303, 9.484], [-26.494, 4.607, 9.484], [-22.52, 2.303, 9.484], [-18.546, 4.607, 9.484], [-14.572, 2.303, 9.484], [-10.598, 4.607, 9.484], [-6.623, 2.303, 9.484], [-3.974, 2.303, 8.414], [0.0, 0.0, 8.414], [-27.818, 2.303, 8.414], [-23.844, 0.0, 8.414], [-19.87, 2.303, 8.414], [-15.896, 0.0, 8.414], [-11.922, 2.303, 8.414], [-7.948, 0.0, 8.414], [-5.299, 0.0, 7.731], [-1.325, 2.303, 7.731], [-29.143, 0.0, 7.731], [-25.169, 2.303, 7.731], [-21.195, 0.0, 7.731], [-17.221, 2.303, 7.731], [-13.247, 0.0, 7.731], [-9.273, 2.303, 7.731], [-6.623, 2.303, 7.042], [-2.649, 4.607, 7.042], [-30.468, 2.303, 7.042], [-26.494, 0.0, 7.042], [-22.52, 2.303, 7.042], [-18.546, 0.0, 7.042], [-14.572, 2.303, 7.042], [-10.598, 0.0, 7.042]]}}, {"contact_thickness": "10 planes", "contact_strains": [0.0304, 0.0264], "area_A2": 146.46, "weight": 0.5, "values": {"electron_barrier_eV": 1.194, "hole_barrier_eV": 1.205, "work_function_of_slab_underside_eV": 4.331, "vacuum_level_change_on_adding_sheet_eV": 0.188, "rigid_work_of_separation_J_per_m2": 4.539, "spacing_between_outer_planes_A": 1.358}, "largest_force_eV_per_A": 0.013, "structure_from_learned_potential": {"cell_A": [[0.0, 4.607, 0.0], [-31.792, 0.0, 0.0], [0.0, 0.0, 27.059]], "symbols": ["Ge", "Ge", "S", "S", "Ge", "Ge", "S", "S", "Ge", "Ge", "S", "S", "Ge", "Ge", "S", "S", "Ge", "Ge", "S", "S", "Ge", "Ge", "S", "S", "Ge", "Ge", "S", "S", "Ge", "Ge", "S", "S", "Ge", "Ge", "S", "S", "W", "W", "W", "W", "W", "W", "W", "W", "W", "W", "W", "W", "W", "W", "W", "W", "W", "W", "W", "W", "W", "W", "W", "W", "W", "W", "W", "W", "W", "W", "W", "W", "W", "W", "W", "W", "W", "W", "W", "W", "W", "W", "W", "W", "W", "W", "W", "W", "W", "W", "W", "W", "W", "W", "W", "W", "W", "W", "W", "W", "W", "W", "W", "W", "W", "W", "W", "W", "W", "W", "W", "W", "W", "W", "W", "W", "W", "W", "W", "W"], "positions_A": [[-31.778, 1.525, 16.699], [-30.228, 2.345, 19.845], [-32.095, 0.979, 19.13], [-30.504, 3.229, 17.587], [-28.911, -0.135, 16.405], [-26.879, 2.354, 19.431], [-28.596, 0.801, 19.254], [-27.133, 3.104, 16.983], [-26.048, 0.264, 15.686], [-23.64, 2.593, 18.382], [-25.127, 0.928, 18.884], [-23.654, 2.368, 15.773], [-21.426, 0.542, 16.297], [-19.683, 2.543, 19.044], [-21.627, 1.129, 18.532], [-19.85, 3.407, 16.81], [-18.208, 0.434, 15.832], [-16.118, 2.64, 18.286], [-17.896, 1.101, 18.501], [-15.816, 2.362, 15.84], [-13.65, 0.489, 16.328], [-12.222, 2.53, 19.164], [-14.122, 1.115, 18.511], [-12.145, 3.336, 16.872], [-10.445, 0.319, 15.713], [-8.708, 2.366, 18.544], [-10.521, 0.974, 18.895], [-8.151, 2.363, 15.924], [-6.14, 0.165, 16.632], [-5.297, 2.243, 19.42], [-7.016, 0.65, 18.894], [-5.21, 2.582, 16.975], [-3.498, 0.27, 15.728], [-2.038, 2.195, 20.059], [-3.529, 0.709, 19.305], [-1.599, 3.149, 16.15], [-27.737, 2.134, 14.844], [-23.663, 0.034, 14.786], [-19.828, 2.181, 14.757], [-15.826, 0.015, 14.793], [-11.974, 2.19, 14.783], [-7.959, 0.046, 14.81], [-3.864, 2.516, 14.831], [0.048, -0.092, 14.722], [-29.157, -0.032, 13.881], [-25.221, 2.355, 13.888], [-21.145, -0.013, 13.809], [-17.281, 2.334, 13.896], [-13.231, 4.599, 13.834], [-9.373, 2.345, 13.887], [-5.389, 4.662, 13.848], [-1.263, 2.22, 13.91], [-30.468, 2.303, 13.046], [-26.494, 4.607, 13.046], [-22.52, 2.303, 13.046], [-18.546, 4.607, 13.046], [-14.572, 2.303, 13.046], [-10.598, 4.607, 13.046], [-6.623, 2.303, 13.046], [-2.649, 4.607, 13.046], [0.0, 0.0, 12.162], [-27.818, 2.303, 12.162], [-23.844, 0.0, 12.162], [-19.87, 2.303, 12.162], [-15.896, 0.0, 12.162], [-11.922, 2.303, 12.162], [-7.948, 0.0, 12.162], [-3.974, 2.303, 12.162], [-1.325, 2.303, 11.221], [-29.143, 4.607, 11.221], [-25.169, 2.303, 11.221], [-21.195, 4.607, 11.221], [-17.221, 2.303, 11.221], [-13.247, 0.0, 11.221], [-9.273, 2.303, 11.221], [-5.299, 0.0, 11.221], [-2.649, 0.0, 10.351], [-30.468, 2.303, 10.351], [-26.494, 4.607, 10.351], [-22.52, 2.303, 10.351], [-18.546, 4.607, 10.351], [-14.572, 2.303, 10.351], [-10.598, 4.607, 10.351], [-6.623, 2.303, 10.351], [-3.974, 2.303, 9.441], [0.0, 0.0, 9.441], [-27.818, 2.303, 9.441], [-23.844, 0.0, 9.441], [-19.87, 2.303, 9.441], [-15.896, 0.0, 9.441], [-11.922, 2.303, 9.441], [-7.948, 0.0, 9.441], [-5.299, 0.0, 8.451], [-1.325, 2.303, 8.451], [-29.143, 0.0, 8.451], [-25.169, 2.303, 8.451], [-21.195, 0.0, 8.451], [-17.221, 2.303, 8.451], [-13.247, 0.0, 8.451], [-9.273, 2.303, 8.451], [-6.623, 2.303, 7.708], [-2.649, 4.607, 7.708], [-30.468, 2.303, 7.708], [-26.494, 0.0, 7.708], [-22.52, 2.303, 7.708], [-18.546, 0.0, 7.708], [-14.572, 2.303, 7.708], [-10.598, 0.0, 7.708], [-7.948, 0.0, 7.0], [-3.974, 2.303, 7.0], [0.0, 0.0, 7.0], [-27.818, 2.303, 7.0], [-23.844, 0.0, 7.0], [-19.87, 2.303, 7.0], [-15.896, 0.0, 7.0], [-11.922, 2.303, 7.0]]}, "structure_after_dft": {"cell_A": [[0.0, 4.607, 0.0], [-31.792, 0.0, 0.0], [0.0, 0.0, 27.059]], "symbols": ["Ge", "Ge", "S", "S", "Ge", "Ge", "S", "S", "Ge", "Ge", "S", "S", "Ge", "Ge", "S", "S", "Ge", "Ge", "S", "S", "Ge", "Ge", "S", "S", "Ge", "Ge", "S", "S", "Ge", "Ge", "S", "S", "Ge", "Ge", "S", "S", "W", "W", "W", "W", "W", "W", "W", "W", "W", "W", "W", "W", "W", "W", "W", "W", "W", "W", "W", "W", "W", "W", "W", "W", "W", "W", "W", "W", "W", "W", "W", "W", "W", "W", "W", "W", "W", "W", "W", "W", "W", "W", "W", "W", "W", "W", "W", "W", "W", "W", "W", "W", "W", "W", "W", "W", "W", "W", "W", "W", "W", "W", "W", "W", "W", "W", "W", "W", "W", "W", "W", "W", "W", "W", "W", "W", "W", "W", "W", "W"], "positions_A": [[-31.753, 1.552, 16.66], [-30.234, 2.556, 19.778], [-31.996, 1.041, 19.101], [-30.505, 3.328, 17.421], [-28.82, -0.055, 16.372], [-26.857, 2.568, 19.472], [-28.551, 1.004, 19.36], [-27.09, 3.171, 16.984], [-26.027, 0.318, 15.678], [-23.556, 2.748, 18.353], [-25.044, 1.148, 18.89], [-23.429, 2.383, 15.491], [-21.4, 0.664, 16.299], [-19.679, 2.659, 19.02], [-21.614, 1.204, 18.53], [-19.844, 3.515, 16.772], [-18.166, 0.501, 15.912], [-16.09, 2.71, 18.244], [-17.899, 1.193, 18.437], [-15.743, 2.377, 15.815], [-13.691, 0.609, 16.306], [-12.208, 2.566, 19.133], [-14.158, 1.133, 18.5], [-12.205, 3.399, 16.846], [-10.437, 0.353, 15.734], [-8.688, 2.365, 18.476], [-10.511, 0.99, 18.781], [-8.093, 2.334, 15.889], [-6.168, 0.087, 16.626], [-5.202, 2.128, 19.358], [-7.012, 0.62, 18.85], [-5.123, 2.652, 16.994], [-3.437, 0.271, 15.692], [-2.043, 2.146, 19.953], [-3.428, 0.619, 19.081], [-1.657, 3.118, 16.177], [-27.772, 2.197, 14.864], [-23.689, 0.052, 14.742], [-19.824, 2.194, 14.74], [-15.82, 0.017, 14.786], [-11.978, 2.22, 14.771], [-7.951, 0.021, 14.816], [-3.855, 2.516, 14.805], [0.03, -0.136, 14.749], [-29.173, -0.032, 13.867], [-25.265, 2.363, 13.865], [-21.104, -0.028, 13.809], [-17.294, 2.336, 13.908], [-13.222, 4.592, 13.833], [-9.384, 2.342, 13.878], [-5.348, 4.654, 13.849], [-1.262, 2.227, 13.902], [-30.468, 2.303, 13.07], [-26.494, 4.607, 13.07], [-22.52, 2.303, 13.07], [-18.546, 4.607, 13.07], [-14.572, 2.303, 13.07], [-10.598, 4.607, 13.07], [-6.623, 2.303, 13.07], [-2.649, 4.607, 13.07], [0.0, 0.0, 12.171], [-27.818, 2.303, 12.171], [-23.844, 0.0, 12.171], [-19.87, 2.303, 12.171], [-15.896, 0.0, 12.171], [-11.922, 2.303, 12.171], [-7.948, 0.0, 12.171], [-3.974, 2.303, 12.171], [-1.325, 2.303, 11.241], [-29.143, 4.607, 11.241], [-25.169, 2.303, 11.241], [-21.195, 4.607, 11.241], [-17.221, 2.303, 11.241], [-13.247, 0.0, 11.241], [-9.273, 2.303, 11.241], [-5.299, 0.0, 11.241], [-2.649, 0.0, 10.344], [-30.468, 2.303, 10.344], [-26.494, 4.607, 10.344], [-22.52, 2.303, 10.344], [-18.546, 4.607, 10.344], [-14.572, 2.303, 10.344], [-10.598, 4.607, 10.344], [-6.623, 2.303, 10.344], [-3.974, 2.303, 9.507], [0.0, 0.0, 9.507], [-27.818, 2.303, 9.507], [-23.844, 0.0, 9.507], [-19.87, 2.303, 9.507], [-15.896, 0.0, 9.507], [-11.922, 2.303, 9.507], [-7.948, 0.0, 9.507], [-5.299, 0.0, 8.413], [-1.325, 2.303, 8.413], [-29.143, 0.0, 8.413], [-25.169, 2.303, 8.413], [-21.195, 0.0, 8.413], [-17.221, 2.303, 8.413], [-13.247, 0.0, 8.413], [-9.273, 2.303, 8.413], [-6.623, 2.303, 7.756], [-2.649, 4.607, 7.756], [-30.468, 2.303, 7.756], [-26.494, 0.0, 7.756], [-22.52, 2.303, 7.756], [-18.546, 0.0, 7.756], [-14.572, 2.303, 7.756], [-10.598, 0.0, 7.756], [-7.948, 0.0, 7.067], [-3.974, 2.303, 7.067], [0.0, 0.0, 7.067], [-27.818, 2.303, 7.067], [-23.844, 0.0, 7.067], [-19.87, 2.303, 7.067], [-15.896, 0.0, 7.067], [-11.922, 2.303, 7.067]]}}], "notes_on_the_results": {"notes": ["in the first cell, the atoms of the sheet's lowest plane differ in height by 1.1 Å, so the barriers are means over unlike places", "in the second cell, the atoms of the sheet's lowest plane differ in height by 1.0 Å, so the barriers are means over unlike places", "a bond in the sheet has changed by over 10%, so the barriers only say where the free sheet's edges would lie"]}, "run_times": ["starting structure from the learned potential PET-MAD, 2 runs (108 to 116 atoms): 151 to 183 s each on 16 vCPUs (AMD EPYC).", "r²SCAN+rVV10 relaxation in our DFT code, 2 runs (108 to 116 atoms): 1,392 to 1,764 s each on 60 vCPUs (AMD EPYC).", "r²SCAN+rVV10 single point in our DFT code, 2 runs (108 to 116 atoms): 206 to 233 s each on 60 vCPUs (AMD EPYC).", "r²SCAN+rVV10 single points on the whole and its two parts in our DFT code, 2 runs (108 to 116 atoms): 585 to 680 s each on 60 vCPUs (AMD EPYC)."]}